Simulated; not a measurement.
{"formula": "SrCo4In2Ge4", "space_group": "I-42m", "property": "effective masses", "method": {"name": "r²SCAN without spin–orbit coupling or phonons, as the bare bands' conductivity masses, averaged over each edge's carriers at 300 K", "program": "The DFT code and BoltzTraP2 26.3.1", "known_error": "We have no test on the edges of a gap that may lie between d levels, whose masses depend strongly on the functional."}, "notes": ["A carrier's mass is the harmonic mean over directions.", "The distance to the next band is the least at one k-point, among the states within 0.1 eV of the edge.", "Coordinates of k are in the reciprocal axes of the conventional cell.", "The remaining notes are on the crystal's structure and ground state.", "r²SCAN puts the magnetic metals Cr, Fe and Co too low in energy beside many of their compounds, so one that has been made can seem unstable, most of all where that element is among its competing phases.", "In an intermetallic compound, boride, carbide or silicide of a transition metal, the gap in r²SCAN can be too wide as well as too narrow."], "structure": {"cell": {"a": 6.658, "c": 8.243}, "sites": [["Sr", "2a", 0, 0, 0], ["Co", "8i", 0.1466, 0.1466, 0.399], ["In", "4c", 0, 0.5, 0], ["Ge", "8i", 0.1888, 0.1888, 0.6938]], "relaxed_in": "r²SCAN", "starting_structure": "a calculated one, made by putting other elements into a structure from the Materials Project or the Crystallography Open Database and relaxing it with the learned potential PET-OMat"}, "values": {"electron_mass_mₑ": 2.0, "electron_masses_by_direction_mₑ": {"in the ab plane": 1.7, "along c": 3.4}, "electron_density_of_states_mass_mₑ": 8.8, "effective_density_of_conduction_states_at_300_K_per_cm3": 6.6e+20, "conduction_bottom_at": "zone-boundary point k = (0.5, 0, 0.5)", "distance_to_the_next_conduction_band_eV": 0.0, "hole_mass_mₑ": 1.0, "hole_masses_by_direction_mₑ": {"in the ab plane": 1.5, "along c": 0.61}, "hole_density_of_states_mass_mₑ": 2.7, "effective_density_of_valence_states_at_300_K_per_cm3": 1.1e+20, "valence_top_at": "zone-boundary point k = (0.5, 0.5, 0)", "distance_to_the_next_valence_band_eV": 0.0}, "ground_state": {"method": "r²SCAN", "program": "dft", "energy_above_hull_meV_per_atom": 27, "magnetic_order": "none"}, "run_times": {"this_property": ["r²SCAN single point with band energies, 3 runs (11 atoms, 5×5×5 k-mesh): from 10 s (bands at 1 k-point) to 26 s (bands at 77 k-points) on 4 vCPUs (AMD EPYC), summing to 55 s.", "r²SCAN single point with band energies, 4 runs (11 atoms, 5×5×5 k-mesh): from 25 s (bands at 262 k-points) to 63 s (bands at 320 k-points) on 16 vCPUs, summing to 2.5 min.", "BoltzTraP2, band interpolation and Boltzmann transport (11 atoms, 6 bands, 582 irreducible k-points): 21 s on 4 vCPUs (Intel Xeon).", "Together these used 45 vCPU-minutes."]}}